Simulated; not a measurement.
{"formula": "Fr2TlCuI6", "space_group": "Fm-3m", "property": "band gap", "method": {"name": "HSE06, without phonons or spin–orbit coupling, but for the values that name the coupling", "program": "dft", "known_error": "In our tests HSE06 closed several narrow gaps, of up to 0.3 eV, and an optical one of 0.75 eV. A zero can also be false where the real crystal has a lower symmetry."}, "notes": ["The calculation keeps the crystal's symmetry, so it could miss a gap that needs orbitals or charges to order, or atoms to pair.", "The remaining notes are on the crystal's structure and ground state.", "Nearly all the compounds of Fr from which the hull is built are copies of like elements' compounds, so a missing competing phase is likelier than usual.", "r²SCAN binds monovalent Cu in halides too weakly against divalent Cu and the metal, by 0.3 to 0.5 eV for each Cu atom in our tests against measurement. So it makes the real CuCl, CuBr and CuI unstable, and halides with less Cu too stable."], "caution": "The crystal's structure or ground state is in some doubt; see the notes after the results.", "structure": {"cell": {"a": 11.71}, "sites": [["Fr", "8c", 0.25, 0.25, 0.25], ["Tl", "4a", 0, 0, 0], ["Cu", "4b", 0.5, 0.5, 0.5], ["I", "24e", 0.2628, 0, 0]], "relaxed_in": "r²SCAN+rVV10", "starting_structure": "a guess, made by putting other elements into a known structure and scaling its cell"}, "values": {"band_gap_eV": 0.0, "band_gap_with_spin_orbit_eV": 0.0}, "ground_state": {"method": "r²SCAN+rVV10", "program": "dft", "energy_above_hull_meV_per_atom": 22, "band_gap_eV": 0.0, "band_gap_with_spin_orbit_eV": 0.0, "magnetic_order": "none"}, "notes_on_the_results": {"notes": ["When HSE06 is made self-consistent with spin–orbit coupling, there is still no gap.", "The remaining notes are on the crystal's structure and ground state.", "In our runs, under 1% of the halogen-rich crystals that began from a measured structure were metals without moments. So the real crystal may distort, split its valences or take moments, and have a gap, though HSE06 seldom opened one in such a metal's own structure."]}, "run_times": {"this_property": ["HSE06 single point with band energies (10 atoms, 3×3×3 k-mesh, bands at 6 k-points): 26 s on 32 vCPUs (Intel Xeon).", "HSE06 single point (10 atoms, 3×3×3 k-mesh): 23 s on 16 vCPUs (Intel Xeon).", "r²SCAN+SOC single point with band energies (10 atoms, 4×4×4 k-mesh, with a search for the band edges over many further k-points): 6.8 min on 16 vCPUs (Intel Xeon).", "HSE06+SOC single point with band energies (10 atoms, 3×3×3 k-mesh, bands at 2 k-points): 10 min on 32 vCPUs (Intel Xeon).", "r²SCAN single point, 2 runs (10 atoms): 16 s (3×3×3 k-mesh) and 39 s (6×6×6 k-mesh) on 4 vCPUs (Intel Xeon).", "r²SCAN single point with band energies (10 atoms, 5×5×5 k-mesh, bands at 29 k-points): 47 s on 4 vCPUs (Intel Xeon).", "Together these used 7.6 vCPU-hours."]}}